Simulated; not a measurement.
{"formula": "AgCSO3F3", "space_group": "R-3", "property": "surface energy and band edges", "of": {"face": "(1 0 -1 1)", "termination": "F, with AgO at 0.12 Å beneath it as cut"}, "method": {"name": "r²SCAN+rVV10 on a slab, with HSE06 for the band edges that are marked so", "program": "dft", "known_error": "In our tests on ten faces, ionisation energies were on average 0.4 eV off in HSE06 and 0.8 in r²SCAN, and up to 1.1 and 1.7 too low (MgO), and seven faces' affinities 0.3 and 0.4 eV off on average, and up to 0.9 and 1.2; the surface energy is untested."}, "notes": ["The band edges are the crystal's own, and leave out the face's states in the gap.", "Layers, chains or molecules can stay where the learned potential left them, with forces under the limit, so the outer atoms' moves are unsure.", "The cut breaks 7.1 Ag–O (2.46 to 2.48 Å) bonds per nm², for the two new faces together.", "The slab is bare and stoichiometric. A learned potential (PET-OMat) chose its cut and starting positions, from which r²SCAN+rVV10 relaxed it, with its middle held. A reconstruction may have been missed.", "The remaining notes are on the crystal's structure and ground state.", "r²SCAN+rVV10 puts Cu's and Ag's filled d levels too high, so such a compound's gap is typically 0.8 to 1.5 eV too narrow, and can close."], "values": {"surface_energy_J_per_m2": 0.21, "ionisation_energy_eV": 6.65, "electron_affinity_eV": 3.33, "ionisation_energy_hse06_eV": 7.61, "electron_affinity_hse06_eV": 2.89, "gap_at_face_eV": 3.22, "filled_surface_states_above_valence_top_eV": 0.11, "tensile_surface_stress_averaged_over_directions_N_per_m": 0.1, "outer_atoms_move_out_from_slab_middle_A": {"F": -0.21}}, "structure": {"cell": {"a": 5.147, "c": 32.538}, "sites": [["Ag", "6c", 0, 0, 0.1654], ["C", "6c", 0, 0, 0.3831], ["S", "6c", 0, 0, 0.4399], ["O", "18f", 0.0072, 0.2784, 0.451], ["F", "18f", 0.0277, 0.2562, 0.6304]], "relaxed_in": "r²SCAN+rVV10", "starting_structure": "a measured one from the Crystallography Open Database", "slab": {"atoms": 90, "thickness_A": 22.1, "surface_cell": {"a": 5.15, "b": 11.25, "gamma": 103.2}}}, "ground_state": {"method": "r²SCAN+rVV10", "program": "dft", "energy_above_hull_meV_per_atom": 127, "magnetic_order": "none"}, "notes_on_the_results": {"notes": ["Another cut of this face gives 0.32 J/m².", "The remaining notes are on the crystal's structure and ground state.", "Its volume ends 6% smaller than in the measured structure from which it began. The calculation leaves out thermal and zero-point expansion."]}, "run_times": {"this_property": ["The learned potential PET-OMat, first guess at the structure, which DFT may not use (18 atoms): 9 s on 4 vCPUs (AMD EPYC).", "The learned potential PET-OMat, screening and relaxations of candidate slabs, 4 runs: from 63 s (at most 128 atoms, 1 face) to 14 min (at most 128 atoms, 14 faces) on 16 vCPUs (AMD EPYC), summing to 29 min.", "r²SCAN+rVV10 relaxation in a fixed cell, 8 runs (cell with vacuum): from 8 s (18 atoms, 16 k-points, 6 steps) to 2.0 min (90 atoms, 8 k-points, 12 steps) on 16 vCPUs (AMD EPYC), summing to 8.9 min.", "r²SCAN+rVV10 single point, 5 runs (18 atoms): from 7 s (16 k-points, cell with vacuum) to 17 s (48 k-points) on 4 vCPUs (AMD EPYC), summing to 60 s.", "r²SCAN+rVV10 single point, 10 runs (cell with vacuum): from 10 s (36 atoms, 16 k-points) to 54 s (126 atoms, 6 k-points) on 16 vCPUs (AMD EPYC), summing to 4.8 min.", "r²SCAN+rVV10 single point with band energies, 4 runs (cell with vacuum): from 16 s (36 atoms, 16 k-points, bands at 14 k-points) to 2.2 min (126 atoms, 6 k-points, bands at 17 k-points) on 16 vCPUs (AMD EPYC), summing to 5.0 min.", "r²SCAN+rVV10 single point with band energies, 2 runs (18 atoms, bands at 1 k-point): 7 s (25 k-points) and 8 s (32 k-points) on 4 vCPUs (AMD EPYC).", "HSE06 single point with band energies (18 atoms, 25 k-points, bands at 1 k-point): 17 s on 16 vCPUs (AMD EPYC).", "HSE06 single point, 4 runs (cell with vacuum): from 12 s (18 atoms, 9 k-points) to 3.1 min (90 atoms, 4 k-points) on 16 vCPUs (AMD EPYC), summing to 6.5 min.", "Together these used 15 vCPU-hours.", "These runs were for 4 cuts of its faces together."]}}